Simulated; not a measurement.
{"formula": "Ge11Si18P3", "space_group": "P1", "property": "electric field gradients and quadrupole couplings", "method": {"name": "r²SCAN", "program": "dft", "known_error": "In our tests on 74 crystals, 83 quadrupole couplings of various elements lay typically 10% from the measured ones, and within 25% four times in five, though small ones can be far off."}, "notes": ["The gradients are for atoms at rest. Vzz is the tensor's principal value of largest size. A coupling is the size of eQVzz/h, for the isotope's tabulated quadrupole moment Q (Stone, IAEA, INDC(NDS)-0833, 2021). A site's number counts its element's sites in the structure's order."], "caution": "Some of these results are doubtful; see the notes after them.", "structure": {"cell": {"a": 6.743, "b": 10.241, "c": 10.439, "alpha": 99.1, "beta": 104.16, "gamma": 101.66}, "sites": [["Ge", "1a", 0, 0, 0], ["Ge", "1a", 0.002, 0.3704, 0.1266], ["Ge", "1a", 0.0037, 0.7456, 0.2525], ["Ge", "1a", 0.3713, 0.303, 0.8077], ["Ge", "1a", 0.3835, 0.065, 0.0673], ["Ge", "1a", 0.3899, 0.8179, 0.3103], ["Ge", "1a", 0.5019, 0.4972, 0.0066], ["Ge", "1a", 0.8526, 0.8049, 0.8117], ["Ge", "1a", 0.878, 0.9379, 0.1883], ["Ge", "1a", 0.8824, 0.6824, 0.444], ["Ge", "1a", 0.8922, 0.064, 0.5569], ["Si", "1a", 0.0011, 0.4898, 0.5037], ["Si", "1a", 0.0248, 0.1257, 0.3765], ["Si", "1a", 0.364, 0.6801, 0.9367], ["Si", "1a", 0.3719, 0.5583, 0.5628], ["Si", "1a", 0.3843, 0.4375, 0.1947], ["Si", "1a", 0.3974, 0.1848, 0.4332], ["Si", "1a", 0.4749, 0.7415, 0.755], ["Si", "1a", 0.4928, 0.1117, 0.875], ["Si", "1a", 0.5025, 0.8691, 0.1196], ["Si", "1a", 0.5043, 0.3707, 0.623], ["Si", "1a", 0.5163, 0.2543, 0.2576], ["Si", "1a", 0.8672, 0.1822, 0.9298], ["Si", "1a", 0.8763, 0.4346, 0.6881], ["Si", "1a", 0.8788, 0.5592, 0.0611], ["Si", "1a", 0.8864, 0.3081, 0.3154], ["Si", "1a", 0.9928, 0.2477, 0.7508], ["Si", "1a", 0.9923, 0.6189, 0.8763], ["Si", "1a", 0.9924, 0.8707, 0.6369], ["P", "1a", 0.3454, 0.9201, 0.7095], ["P", "1a", 0.5, 0.6221, 0.3826], ["P", "1a", 0.5239, 0.0069, 0.4921]], "relaxed_in": "r²SCAN", "starting_structure": "a calculated one from the Open Quantum Materials Database"}, "values": {"sites": {"Ge1": {"Vzz_1e21_V_per_m2": -2.82, "asymmetry": 0.6, "Vzz_axis": "towards a neighbouring Si", "isotope": "73Ge", "quadrupole_coupling_size_MHz": 13.4, "highest_NQR_line_MHz": 2.16}, "Ge2": {"Vzz_1e21_V_per_m2": -1.93, "asymmetry": 0.62, "Vzz_axis": "towards a neighbouring Si", "isotope": "73Ge", "quadrupole_coupling_size_MHz": 9.16, "highest_NQR_line_MHz": 1.48}, "Ge3": {"Vzz_1e21_V_per_m2": -4.3, "asymmetry": 0.94, "Vzz_axis": "at 22° to its shortest bond (to Si)", "isotope": "73Ge", "quadrupole_coupling_size_MHz": 20.4, "highest_NQR_line_MHz": 3.14}, "Ge4": {"Vzz_1e21_V_per_m2": -3.09, "asymmetry": 0.96, "Vzz_axis": "at 25° to its shortest bond (to Si)", "isotope": "73Ge", "quadrupole_coupling_size_MHz": 14.6, "highest_NQR_line_MHz": 2.24}, "Ge5": {"Vzz_1e21_V_per_m2": 1.34, "asymmetry": 0.94, "Vzz_axis": "towards a neighbouring Ge", "isotope": "73Ge", "quadrupole_coupling_size_MHz": 6.33, "highest_NQR_line_MHz": 0.974}, "Ge6": {"Vzz_1e21_V_per_m2": 9.58, "asymmetry": 0.65, "Vzz_axis": "towards a neighbouring P", "isotope": "73Ge", "quadrupole_coupling_size_MHz": 45.4, "highest_NQR_line_MHz": 7.3}, "Ge7": {"Vzz_1e21_V_per_m2": 3.13, "asymmetry": 0.72, "Vzz_axis": "at 82° to its shortest bond (to Si)", "isotope": "73Ge", "quadrupole_coupling_size_MHz": 14.8, "highest_NQR_line_MHz": 2.36}, "Ge8": {"Vzz_1e21_V_per_m2": -0.52, "asymmetry": 0.68, "Vzz_axis": "at 44° to its shortest bond (to Si)", "isotope": "73Ge", "quadrupole_coupling_size_MHz": 2.48, "highest_NQR_line_MHz": 0.397}, "Ge9": {"Vzz_1e21_V_per_m2": -2.9, "asymmetry": 0.78, "Vzz_axis": "at 24° to its shortest bond (to Si)", "isotope": "73Ge", "quadrupole_coupling_size_MHz": 13.8, "highest_NQR_line_MHz": 2.17}, "Ge10": {"Vzz_1e21_V_per_m2": 11.8, "asymmetry": 0.42, "Vzz_axis": "towards a neighbouring P", "isotope": "73Ge", "quadrupole_coupling_size_MHz": 55.8, "highest_NQR_line_MHz": 9.16}, "Ge11": {"Vzz_1e21_V_per_m2": 6.36, "asymmetry": 0.42, "Vzz_axis": "towards a neighbouring P", "isotope": "73Ge", "quadrupole_coupling_size_MHz": 30.1, "highest_NQR_line_MHz": 4.95}, "Si1": {"Vzz_1e21_V_per_m2": -1.18, "asymmetry": 0.88}, "Si2": {"Vzz_1e21_V_per_m2": 0.97, "asymmetry": 0.62}, "Si3": {"Vzz_1e21_V_per_m2": 0.74, "asymmetry": 0.45}, "Si4": {"Vzz_1e21_V_per_m2": 4.23, "asymmetry": 0.12}, "Si5": {"Vzz_1e21_V_per_m2": 3.63, "asymmetry": 0.42}, "Si6": {"Vzz_1e21_V_per_m2": 2.06, "asymmetry": 0.34}, "Si7": {"Vzz_1e21_V_per_m2": 1.9, "asymmetry": 0.54}, "Si8": {"Vzz_1e21_V_per_m2": 1.89, "asymmetry": 0.42}, "Si9": {"Vzz_1e21_V_per_m2": 1.58, "asymmetry": 0.81}, "Si10": {"Vzz_1e21_V_per_m2": 1.32, "asymmetry": 0.79}, "Si11": {"Vzz_1e21_V_per_m2": 0.88, "asymmetry": 0.78}, "Si12": {"Vzz_1e21_V_per_m2": 1.13, "asymmetry": 0.09}, "Si13": {"Vzz_1e21_V_per_m2": 1.02, "asymmetry": 0.33}, "Si14": {"Vzz_1e21_V_per_m2": -0.59, "asymmetry": 0.51}, "Si15": {"Vzz_1e21_V_per_m2": 1.24, "asymmetry": 0.19}, "Si16": {"Vzz_1e21_V_per_m2": -0.96, "asymmetry": 0.64}, "Si17": {"Vzz_1e21_V_per_m2": 0.93, "asymmetry": 0.45}, "Si18": {"Vzz_1e21_V_per_m2": 1.2, "asymmetry": 0.78}, "P1": {"Vzz_1e21_V_per_m2": -8.1, "asymmetry": 0.04}, "P2": {"Vzz_1e21_V_per_m2": 0.77, "asymmetry": 0.23}, "P3": {"Vzz_1e21_V_per_m2": -7.44, "asymmetry": 0.21}}}, "ground_state": {"method": "r²SCAN", "program": "dft", "energy_above_hull_meV_per_atom": 85, "magnetic_order": "none"}, "notes_on_the_results": {"notes": ["By Löwdin's projections, Ge10's p orbital along the axis of Vzz holds 0.77 electrons, and the two across it 0.95 each on average; Ge11's p orbital along the axis of Vzz holds 0.82 electrons, and the two across it 0.95 each on average; Ge6's p orbital along the axis of Vzz holds 0.77 electrons, and the two across it 0.90 each on average. These counts move charge from anions to cations, so they compare only between sites with like neighbours, and to about 0.03 electron. In our tests an imbalance of under 0.2 electron followed the gradient poorly.", "At Si1, Si2, Si3, Si4, Si5, Si6, Si7, Si8, Si9, Si10, Si11, Si12, Si13, Si14, Si15, Si16, Si17, Si18, P1, P2 and P3, a coarser mesh of k-points may change the gradient by up to a quarter, or by 0.04 × 10²¹ V/m² where it is small.", "Where the asymmetry is near 1, Vzz's sign and axis say little."]}, "run_times": {"this_property": ["r²SCAN single point with electric field gradients, 2 runs (32 atoms): 42 s (90 k-points) and 93 s (168 k-points) on 16 vCPUs (AMD EPYC).", "r²SCAN single point (32 atoms, 140 k-points): 1.8 min on 16 vCPUs (AMD EPYC).", "Together these used 65 vCPU-minutes."]}}